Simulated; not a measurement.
{"material": "amorphous SiO₂", "defect": "Fe in place of Si", "method": "These results are calculated by density functional theory, in the hybrid HSE06 unless a key names another functional. The film is modelled by 6 periodic cells, with no surface, which were chosen from 12 for a low energy, a wide gap and few dangling bonds. First the learned potential PET-MAD-S 1.6 quenched them from the melt at about 80 K/ps, with springs to keep hot anions from pairing. r²SCAN then aged each by keeping whichever of over 100 local disturbances lowered it, and r²SCAN+rVV10 relaxed it to zero stress. Plain r²SCAN then relaxed its atoms once more. Each site is a random Si atom of a cell. The film only relaxes about the defect, and isn't melted or annealed with it, so an impurity that was there during growth may be bonded otherwise. Our plane-wave PAW DFT code relaxed each charge at fixed volume and spin, first in r²SCAN (500 eV) from distorted starts and from the neighbouring charges' structures, and then in HSE06 (450 eV) from the best of those, at the k-point (¼, ¼, ¼), with Γ too for the band edges. Spin–orbit coupling and zero-point motion are left out. Charged cells have Kumagai and Oba's correction, and vertical levels that of Gake et al., both in our own code, with the film's dielectric constants from perturbation theory in r²SCAN, at Γ in one to three of its cells.", "known_error": "In our tests, mostly on vacancies, H and main-group guests in oxides and nitrides, a site's thermodynamic level in HSE06 moved by 0.05 eV in VASP at the same structures (root mean square), by 0.2 in a cell four times as large, and by 0.2 with 60% more starts, which moved a mean of six sites by 0.1. Most hardly moved, and a few by 1 eV or more. Those starts moved HSE06's vertical levels by 0.4 eV, and formation energies in both HSE06 and r²SCAN by 0.2, apart from two sites in Si₃N₄. Where we compared them, HSE06's gaps of such cells lay from about 1.5 eV under measured ones (SiO₂ and AlN) to about 1 over (Nb₂O₅), so whether a level near an edge is in a real film's gap isn't settled.", "check_against_measurements": "In HSE06, eleven vertical levels in amorphous oxides were 0.9 eV from measured absorption, photoemission and detrapping energies (root mean square), which misses our bar of 0.6, though an absorption also has the attraction that these leave out. The error in a change was 1.2 eV, against 2.1 for predicting none. HSE06's thermodynamic levels in two silicate glasses failed against redox potentials in melts: under 80% of pairs were in order, and changes were worse than predicting none. A melt compensates each charge and these cells don't, and the errors follow the defect's charge, by about 1 eV for each unit.", "warnings": ["Some of these results are doubtful; see the notes after them."], "definitions": "A level is the Fermi level at which two relaxed charges are equal in energy, whatever barrier lies between them. A vertical level keeps the atoms of its first charge, and has no attraction between electron and hole. Each method's edges are its own highest filled and lowest empty levels of the same cell with nothing added. They can be tail states, and they and the film's own traps can lie on the miscoordinated atoms that a fast quench leaves. U is the level at which a charge gains an electron less that at which it loses one. It is given only at sites where every carrier is on or beside the defect, and the spin on the Fe changes in both steps with no bond between anions made or broken, so its mean needn't be the difference of the mean levels. A carrier counts as spread if under about half of it lies in a sphere of 15 atoms' volume. So small a cell can't hold a shallow, hydrogen-like state. A state with no unpaired electron is spin-restricted. Each method has its own state of each charge, which is the lowest that it found, except that one with a spread carrier has to be 0.7 eV lower to count, and one with a carrier trapped elsewhere 0.5 eV. Charges that weren't tried can be lower, as the film itself can trap further carriers. A bond is any contact within 0.45 Å of the covalent radii's sum that no third atom bridges at over 80°. Formation energies have the Fermi level at the method's own valence edge, and exchange atoms with bcc Fe and Si. They leave out what the glass itself gained, where undoing the defect shows a gain. If the Fe held all the change, its formal valence would be the charge plus 4. An atom's spin or share is that in its Voronoi cell.", "charges_tried": ["+1", "0", "−1", "−2"], "charges_left_out_as_too_large_for_the_cell": ["−3"], "site": "2 of 6", "place_angstrom": [3.46, 10.57, 8.91], "bonds_of_the_Si_that_was_there_in_r2scan": "O at 1.62, O at 1.62, O at 1.63, O at 1.63 Å", "the_host_cells_atoms_by_number_of_bonds_in_r2scan": {"O": {"2": 72}, "Si": {"4": 36}}, "structure_before_relaxing_made_from_the_r2scan_host": {"lattice_angstrom": [[11.727, 0.015, -0.007], [0.015, 11.403, 0.171], [-0.007, 0.171, 11.573]], "positions_angstrom": {"O1": [3.82, 2.45, 1.67], "O2": [4.86, 1.62, 11.24], "O3": [5.85, 9.45, 1.54], "O4": [7.17, 10.68, 3.38], "O5": [0.85, 3.22, 7.81], "O6": [8.36, 8.76, 2.03], "O7": [6.43, 3.31, 5.99], "O8": [9.11, 4.17, 11.43], "O9": [11.18, 3.27, 10.03], "O10": [3.22, 9.47, 1.35], "O11": [8.32, 3.77, 4.19], "O12": [1.16, 5.36, 11.24], "O13": [7.91, 1.78, 7.53], "O14": [8.79, 6.46, 0.84], "O15": [11.63, 5.28, 2.88], "O16": [5.78, 6.83, 11.23], "O17": [3.09, 5.37, 9.44], "O18": [7.32, 2.04, 10.7], "O19": [3.64, 5.29, 0.4], "O20": [8.17, 5.28, 6.36], "O21": [9.35, 11.15, 6.89], "O22": [2.46, 0.52, 0.26], "O23": [4.16, 6.84, 4.23], "O24": [1.59, 3.27, 2.78], "O25": [9.71, 1.6, 11.51], "O26": [4.35, 0.02, 2.32], "O27": [10.11, 4.2, 7.78], "O28": [1.82, 3.36, 5.32], "O29": [9.74, 2.1, 5.67], "O30": [3.39, 2.97, 7.4], "O31": [10.5, 1.63, 8.13], "O32": [2.71, 7.66, 7.98], "O33": [7.91, 6.12, 9.99], "O34": [2.26, 5.29, 6.94], "O35": [10.15, 9.5, 11.03], "O36": [11.37, 3.28, 1.02], "O37": [10.45, 6.17, 10.46], "O38": [9.48, 6.71, 3.33], "O39": [6.07, 1.78, 3.05], "O40": [0.41, 8.67, 6.94], "O41": [2.91, 10.07, 10.35], "O42": [8.49, 11.21, 10.05], "O43": [2.39, 10.21, 7.74], "O44": [5.48, 5.63, 2.1], "O45": [10.49, 5.0, 5.21], "O46": [3.56, 0.79, 8.89], "O47": [9.61, 8.83, 5.98], "O48": [8.69, 1.38, 3.32], "O49": [3.83, 4.37, 3.79], "O50": [10.86, 8.05, 1.54], "O51": [5.88, 4.16, 11.47], "O52": [2.65, 8.63, 5.55], "O53": [0.72, 6.24, 8.84], "O54": [0.58, 7.9, 10.9], "O55": [0.8, 9.96, 0.5], "O56": [4.88, 9.89, 8.46], "O57": [7.2, 9.56, 7.13], "O58": [11.51, 7.32, 4.8], "O59": [6.25, 5.4, 4.52], "O60": [7.83, 11.16, 0.94], "O61": [7.63, 8.71, 10.56], "O62": [7.03, 0.81, 5.27], "O63": [10.34, 6.71, 7.13], "O64": [10.8, 2.86, 3.47], "O65": [5.33, 1.24, 7.14], "O66": [3.54, 1.84, 4.09], "O67": [5.32, 2.93, 9.14], "O68": [4.46, 9.29, 3.81], "O69": [5.12, 8.33, 6.26], "O70": [9.31, 9.15, 8.58], "O71": [6.15, 7.63, 8.66], "O72": [2.7, 3.19, 10.94], "Si73": [8.33, 0.85, 11.11], "Si74": [0.28, 6.41, 10.38], "Si75": [0.06, 3.68, 2.53], "Si76": [5.88, 2.74, 10.65], "Si77": [4.47, 9.85, 2.3], "Si78": [10.8, 6.07, 4.03], "Si79": [5.82, 8.86, 7.63], "Si80": [11.47, 8.79, 0.22], "Si81": [9.37, 1.3, 7.03], "Si82": [6.67, 1.8, 6.49], "Si83": [10.33, 3.1, 11.4], "Si84": [8.88, 9.63, 10.06], "Si85": [6.84, 7.34, 10.1], "Si86": [11.11, 3.1, 8.43], "Si87": [3.4, 1.83, 0.23], "Si88": [8.82, 9.66, 7.13], "Si89": [2.02, 8.8, 7.04], "Si90": [7.33, 9.98, 1.93], "Si91": [4.92, 5.55, 3.63], "Si92": [2.36, 10.31, 0.25], "Si93": [4.12, 8.26, 4.99], "Si94": [10.93, 7.91, 6.2], "Si95": [4.49, 1.52, 2.82], "Si96": [7.23, 0.81, 3.68], "Si97": [7.3, 4.45, 5.26], "Si98": [9.41, 2.56, 4.17], "Si99": [9.04, 5.75, 11.09], "Si100": [2.69, 3.24, 3.97], "Si101": [2.24, 6.15, 8.3], "Si102": [2.64, 4.81, 10.9], "Si103": [4.38, 2.0, 8.19], "Si104": [9.36, 7.51, 1.93], "Si105": [5.25, 5.38, 0.51], "Si106": [9.77, 5.28, 6.65], "Si107": [2.07, 3.68, 6.87], "Fe108": [3.46, 10.57, 8.91]}}, "gap_in_hse06_ev": 7.51, "gap_in_r2scan_ev": 6.36, "levels": [{"charges": "+1/0", "above_valence_edge_in_hse06_ev": 0.36, "below_conduction_edge_in_hse06_ev": 7.15, "above_valence_edge_in_r2scan_ev": 0.15, "notes_on_hse06": ["Here the spin changes on the atoms beside the Fe, and hardly on the Fe itself."]}, {"charges": "0/−1", "above_valence_edge_in_hse06_ev": 2.07, "below_conduction_edge_in_hse06_ev": 5.44, "above_valence_edge_in_r2scan_ev": 1.86}, {"charges": "−1/−2", "above_valence_edge_in_hse06_ev": 6.58, "below_conduction_edge_in_hse06_ev": 0.93, "above_valence_edge_in_r2scan_ev": 6.04}], "vertical_levels": [{"from_charge": "+1", "to_charge": "0", "above_valence_edge_in_hse06_ev": 2.02, "below_conduction_edge_in_hse06_ev": 5.49}, {"from_charge": "0", "to_charge": "+1", "above_valence_edge_in_hse06_ev": -0.44, "below_conduction_edge_in_hse06_ev": 7.95, "notes_on_hse06": ["Here it lies within the valence band."]}, {"from_charge": "0", "to_charge": "−1", "above_valence_edge_in_hse06_ev": 3.38, "below_conduction_edge_in_hse06_ev": 4.13}, {"from_charge": "−1", "to_charge": "0", "above_valence_edge_in_hse06_ev": 1.04, "below_conduction_edge_in_hse06_ev": 6.47}, {"from_charge": "−1", "to_charge": "−2", "above_valence_edge_in_hse06_ev": 8.11, "below_conduction_edge_in_hse06_ev": -0.6, "notes_on_hse06": ["Here it lies within the conduction band."]}, {"from_charge": "−2", "to_charge": "−1", "above_valence_edge_in_hse06_ev": 4.93, "below_conduction_edge_in_hse06_ev": 2.58}], "u_by_charge_in_hse06_ev": {"−1": 4.51}, "states_in_hse06": [{"charge": "+1", "unpaired_electrons": 5, "carriers": "on or beside the defect", "lowest_of_the_charges_tried_at_fermi_levels": "below 0.36 eV", "formation_energy_in_r2scan_ev": 5.87, "correction_included_in_hse06_ev": 0.46, "bonds_of_the_added_Fe": "O at 1.73, O at 1.73, O at 1.74, O at 2.03 Å", "atoms_with_most_spin": [{"atom": "Fe108", "spin": 3.54}, {"atom": "O46", "spin": 0.73, "from_the_added_atom_angstrom": 2.0, "bonds": "Si at 1.68, Fe at 2.03 Å"}, {"atom": "O2", "spin": 0.3, "from_the_added_atom_angstrom": 3.6, "bonds": "Si at 1.66, Si at 1.69 Å"}, {"atom": "O41", "spin": 0.14, "from_the_added_atom_angstrom": 1.7, "bonds": "Si at 1.64, Fe at 1.74 Å"}], "other_minima": [{"uncorrected_energy_over_this_in_hse06_ev": 0.03, "unpaired_electrons": 3}, {"uncorrected_energy_over_this_in_hse06_ev": 0.22, "unpaired_electrons": 5}, {"uncorrected_energy_over_this_in_hse06_ev": 0.26, "unpaired_electrons": 5}], "unpaired_electrons_tried_in_either_method": [1, 3, 5], "starts": {"HSE06": 6, "r²SCAN": 16}, "largest_force_ev_per_angstrom": 0.047, "relaxed_positions_of_atoms_that_moved_over_0.15_angstrom": {"O2": [4.67, 1.69, 11.01], "O6": [8.24, 8.68, 2.09], "O12": [1.13, 5.5, 11.32], "O18": [7.2, 1.99, 10.84], "O22": [2.34, 0.61, 0.36], "O41": [2.76, 10.15, 10.5], "O46": [3.63, 1.09, 9.14], "O53": [0.73, 6.39, 8.91], "O54": [0.52, 8.03, 10.97], "O55": [0.65, 10.06, 0.67], "O56": [5.04, 9.9, 8.36], "O57": [7.3, 9.46, 7.04], "O67": [5.44, 3.14, 9.13], "O72": [2.56, 3.3, 11.03], "Si79": [5.94, 8.76, 7.52], "Si80": [11.36, 8.87, 0.31], "Si87": [3.27, 1.91, 0.23], "Si92": [2.2, 10.4, 0.42], "Si103": [4.47, 2.22, 8.23]}}, {"charge": "0", "unpaired_electrons": 4, "carriers": "on or beside the defect", "lowest_of_the_charges_tried_at_fermi_levels": "above 0.36 eV and below 2.07 eV", "formation_energy_in_r2scan_ev": 6.02, "bonds_of_the_added_Fe": "O at 1.75, O at 1.77, O at 1.77, O at 1.80 Å", "atoms_with_most_spin": [{"atom": "Fe108", "spin": 3.5}, {"atom": "O46", "spin": 0.17, "from_the_added_atom_angstrom": 1.8, "bonds": "Si at 1.62, Fe at 1.80 Å"}, {"atom": "O56", "spin": 0.11, "from_the_added_atom_angstrom": 1.8, "bonds": "Si at 1.64, Fe at 1.77 Å"}, {"atom": "O41", "spin": 0.11, "from_the_added_atom_angstrom": 1.8, "bonds": "Si at 1.63, Fe at 1.77 Å"}], "unpaired_electrons_tried_in_either_method": [0, 2, 4], "starts": {"HSE06": 1, "r²SCAN": 12}, "largest_force_ev_per_angstrom": 0.032, "relaxed_positions_of_atoms_that_moved_over_0.15_angstrom": {"O3": [5.76, 9.55, 1.45], "O6": [8.18, 8.69, 2.08], "O30": [3.42, 3.1, 7.51], "O34": [2.12, 5.33, 7.03], "O41": [2.58, 10.1, 10.36], "O46": [3.6, 0.96, 9.08], "O50": [10.71, 8.15, 1.65], "O53": [0.75, 6.46, 8.97], "O54": [0.58, 7.94, 11.16], "O55": [0.65, 10.07, 0.66], "O56": [4.98, 9.94, 8.3], "O57": [7.27, 9.46, 7.01], "Si74": [0.3, 6.5, 10.51], "Si80": [11.39, 8.85, 0.35], "Si92": [2.2, 10.39, 0.3], "Si103": [4.4, 2.12, 8.29]}}, {"charge": "−1", "unpaired_electrons": 5, "carriers": "on or beside the defect", "lowest_of_the_charges_tried_at_fermi_levels": "above 2.07 eV and below 6.58 eV", "formation_energy_in_r2scan_ev": 7.88, "correction_included_in_hse06_ev": 0.38, "bonds_of_the_added_Fe": "O at 1.86, O at 1.86, O at 1.87, O at 1.87 Å", "atoms_with_most_spin": [{"atom": "Fe108", "spin": 4.26}, {"atom": "O43", "spin": 0.18, "from_the_added_atom_angstrom": 1.9, "bonds": "Si at 1.58, Fe at 1.86 Å"}, {"atom": "O41", "spin": 0.16, "from_the_added_atom_angstrom": 1.9, "bonds": "Si at 1.58, Fe at 1.86 Å"}, {"atom": "O46", "spin": 0.16, "from_the_added_atom_angstrom": 1.9, "bonds": "Si at 1.58, Fe at 1.87 Å"}], "unpaired_electrons_tried_in_either_method": [1, 3, 5], "starts": {"HSE06": 1, "r²SCAN": 17}, "largest_force_ev_per_angstrom": 0.027, "relaxed_positions_of_atoms_that_moved_over_0.15_angstrom": {"O3": [5.72, 9.54, 1.51], "O6": [8.13, 8.69, 2.09], "O10": [3.06, 9.54, 1.52], "O15": [11.49, 5.25, 2.79], "O23": [4.22, 6.89, 4.08], "O30": [3.46, 3.25, 7.43], "O34": [2.03, 5.41, 7.04], "O37": [10.5, 6.19, 10.62], "O41": [2.67, 10.05, 10.5], "O43": [2.35, 10.31, 7.48], "O46": [3.45, 1.09, 9.02], "O50": [10.67, 8.19, 1.68], "O53": [0.73, 6.51, 9.03], "O54": [0.6, 7.91, 11.28], "O55": [0.64, 10.09, 0.72], "O56": [5.06, 9.84, 8.39], "O57": [7.3, 9.41, 6.99], "O65": [5.25, 1.36, 7.2], "O71": [6.27, 7.52, 8.57], "Si74": [0.33, 6.5, 10.58], "Si80": [11.4, 8.87, 0.4], "Si92": [2.23, 10.36, 0.36], "Si101": [2.19, 6.31, 8.37], "Si103": [4.33, 2.17, 8.26], "Si104": [9.22, 7.52, 2.0]}}, {"charge": "−2", "unpaired_electrons": 4, "carriers": "on or beside the defect", "lowest_of_the_charges_tried_at_fermi_levels": "above 6.58 eV", "formation_energy_in_r2scan_ev": 13.92, "correction_included_in_hse06_ev": 1.56, "bonds_of_the_added_Fe": "O at 1.93, O at 1.94, O at 1.98, O at 2.28 Å", "atoms_with_most_spin": [{"atom": "Fe108", "spin": 3.71}], "unpaired_electrons_tried_in_either_method": [0, 2, 4], "starts": {"HSE06": 1, "r²SCAN": 15}, "largest_force_ev_per_angstrom": 0.034, "relaxed_positions_of_atoms_that_moved_over_0.15_angstrom": {"O1": [3.47, 2.2, 1.49], "O2": [5.1, 1.73, 11.49], "O3": [5.64, 9.82, 1.34], "O4": [6.98, 10.7, 3.4], "O5": [0.77, 3.01, 7.71], "O6": [7.87, 8.63, 2.07], "O8": [9.24, 4.19, 11.52], "O10": [3.05, 9.37, 1.4], "O11": [8.15, 3.84, 4.17], "O13": [7.73, 1.66, 7.49], "O15": [11.32, 5.26, 2.72], "O16": [5.93, 6.85, 11.19], "O17": [3.17, 5.64, 9.5], "O18": [7.49, 2.07, 10.77], "O19": [3.83, 5.27, 0.4], "O21": [9.23, 11.17, 6.65], "O22": [2.5, 0.39, 0.17], "O23": [3.98, 6.69, 4.27], "O24": [1.4, 3.42, 3.06], "O26": [3.96, -0.14, 2.68], "O28": [2.11, 3.66, 5.51], "O29": [9.55, 2.19, 5.65], "O30": [3.36, 3.32, 7.81], "O31": [10.31, 1.61, 8.06], "O32": [2.89, 7.76, 7.78], "O33": [8.07, 6.09, 10.0], "O34": [1.8, 5.41, 7.33], "O35": [10.25, 9.33, 10.95], "O36": [11.51, 3.2, 0.98], "O37": [10.6, 6.13, 10.52], "O38": [9.27, 6.75, 3.4], "O39": [5.75, 1.69, 2.93], "O40": [0.59, 8.53, 6.78], "O41": [2.46, 9.79, 10.41], "O43": [2.36, 10.4, 7.45], "O44": [5.57, 5.8, 2.14], "O46": [3.6, 1.27, 9.6], "O47": [9.85, 8.87, 5.88], "O48": [8.35, 1.41, 3.42], "O49": [3.88, 4.31, 3.56], "O50": [10.45, 8.49, 1.85], "O51": [6.16, 4.23, 11.7], "O52": [2.78, 8.75, 5.38], "O53": [0.92, 6.96, 9.27], "O54": [0.48, 7.74, 11.77], "O55": [0.61, 10.09, 0.76], "O56": [5.24, 9.88, 8.23], "O57": [7.41, 9.21, 6.86], "O58": [11.51, 7.21, 4.65], "O61": [7.73, 8.69, 10.41], "O62": [6.54, 0.84, 5.29], "O64": [10.53, 2.82, 3.31], "O65": [5.1, 1.47, 7.42], "O66": [3.34, 1.89, 4.06], "O67": [5.47, 3.17, 9.38], "O68": [4.69, 8.95, 3.58], "O69": [5.25, 8.14, 6.12], "O70": [9.45, 9.32, 8.48], "O71": [6.31, 7.48, 8.54], "O72": [2.84, 3.27, 10.81], "Si74": [0.4, 6.55, 10.72], "Si76": [6.07, 2.83, 10.86], "Si77": [4.31, 9.81, 2.28], "Si78": [10.63, 6.05, 3.95], "Si79": [5.97, 8.72, 7.47], "Si80": [11.33, 8.88, 0.54], "Si81": [9.2, 1.29, 6.94], "Si82": [6.4, 1.81, 6.58], "Si85": [6.96, 7.3, 10.0], "Si87": [3.45, 1.66, -0.16], "Si88": [8.94, 9.62, 6.97], "Si89": [2.16, 8.97, 6.88], "Si90": [7.13, 10.06, 1.92], "Si92": [2.19, 10.2, 0.26], "Si94": [11.08, 7.85, 6.09], "Si95": [4.14, 1.44, 2.71], "Si96": [6.87, 0.82, 3.71], "Si98": [9.18, 2.59, 4.13], "Si101": [2.24, 6.48, 8.46], "Si102": [2.79, 4.87, 10.89], "Si103": [4.33, 2.29, 8.59], "Si104": [9.11, 7.61, 2.03], "Si105": [5.41, 5.45, 0.56], "Si107": [2.03, 3.83, 7.1], "Fe108": [3.58, 10.52, 9.01]}}], "notes_on_the_results": {"warnings": ["HSE06 often shares a hole between two O in silica, as at five of our six sites of Al there, where spin resonance finds it on one."]}}